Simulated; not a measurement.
{"formula": "UN", "space_group": "R-3m", "property": "relaxed structure and ground state", "method": {"name": "r²SCAN+rVV10", "program": "dft", "spin_orbit_shift_from": {"band gap": "r²SCAN+rVV10+SOC", "formation energy": "r²SCAN+rVV10+SOC"}, "in_general": "The crystal is relaxed with density functional theory in a plane-wave PAW code, using r²SCAN+rVV10, with spin. That is r²SCAN, a meta-GGA functional, with the nonlocal rVV10 term for dispersion forces. DFT starts from a learned potential's guess (PET-MAD or PET-OMat) where that lies near the starting structure, and from the starting structure too where the guess goes far. A few collinear magnetic orders are tried wherever a moment survives, and the relaxation keeps the starting symmetry unless such an order lowers it. All this is at 0 K, for perfectly ordered crystals, without zero-point energy, spin–orbit coupling or a Hubbard U.", "caveats": ["The moments on uranium are the spins alone, without the orbital moment, which opposes the spin and is usually as large or larger. The real moments on uranium, and their order, may be quite different, and in many such metals they vanish.", "DFT can miss strong correlation in the 5f bands of uranium, so the real states at the Fermi level may be quite different.", "In our tests, r²SCAN's volumes for metals with moments on uranium ran from 4% too small to 7% too large."]}, "notes": ["The moments on uranium are the spins alone, without the orbital moment, which opposes the spin and is usually as large or larger. The real moments on uranium, and their order, may be quite different, and in many such metals they vanish.", "Uranium has no stable isotope, so this crystal is radioactive."], "caution": "Some of these results are doubtful; see the notes after them.", "values": {"volume_Å3_per_atom": 14.63, "density_g_per_cm3": 14.31, "formation_energy_eV_per_atom": -1.551, "cohesive_energy_eV_per_atom": 6.95, "band_gap_eV": 0.0, "formation_energy_with_spin_orbit_eV_per_atom": -1.596, "band_gap_with_spin_orbit_eV": 0.0, "magnetic_order": "antiferromagnetic", "net_spin_moment_μB_per_formula_unit": 0.0, "largest_atomic_spin_moment_μB": 1.5}, "structure": {"cell": {"a": 3.401, "c": 8.762}, "sites": [["U", "3a", 0, 0, 0], ["N", "3b", 0, 0, 0.5]], "relaxed_in": "r²SCAN+rVV10", "starting_structure": "a measured one from the Crystallography Open Database", "before_relaxation": {"space_group": "Fm-3m", "cell": {"a": 4.89}, "sites": [["U", "4a", 0, 0, 0], ["N", "4b", 0.5, 0.5, 0.5]]}}, "measured": ["Measured at an unlisted temperature, in space group Fm-3m: a = 4.890 Å (Monatshefte für Chemie 110, 1109, 1979; COD 1537957). The relaxed volume is 0.1% larger. The relaxed crystal is less symmetric than the measured one: its cell's shape differs by strains of up to 3.4%."], "notes_on_the_results": {"notes": ["Relaxed UN: space group R-3m, 2 atoms in the primitive cell, 14.63 Å³ per atom, 14.31 g/cm³", "The crystal began in space group Fm-3m with 2 atoms in the primitive cell, and lost some of that symmetry.", "Neighbours: U has 6 N at 2.45 Å and 12 U (6 at 3.40 and 6 at 3.52 Å) [UN₆ octahedron]. N has 6 U at 2.45 Å.", "Formation energy: −1.551 eV per atom, from α-U (space group Cmcm) and N₂ molecules.", "Cohesive energy: 6.95 eV per atom, from free atoms. The elements' own are U 6.01, N 4.80. U's measured enthalpy of sublimation is 5.5 eV (the OECD NEA's Chemical Thermodynamics). The method's error in an element's own can carry over to a compound's. The calculated values leave out spin–orbit coupling, which raises the cohesive energy of this crystal by 0.05 eV per atom, to 7.00. That estimate combines the change in its formation energy with those in the elements' own cohesive energies.", "A partly filled 5f shell has several states in r²SCAN, and a calculation can end in one that is up to 0.1 eV per atom above the lowest, with another gap and another ranking of the magnetic orders. In our tests, r²SCAN's volumes for metals with moments on uranium ran from 4% too small to 7% too large. An order of the 5f electrons can distort a crystal far more here than it really does: in our tests in r²SCAN it strained a cubic one by 3.5%, where at most 0.07% has been measured. In our tests against measurement, r²SCAN bound U₂N₃ too strongly, by 0.12 to 0.15 eV per atom, though it had UN right.", "Magnetism: antiferromagnetic, with no net moment. Spins are parallel out to 3.40 Å, and opposed in all of the U–U pairs at 3.52 Å and in all at 4.89 Å. The spins form alternating (001) layers, 2.9 Å apart. In the usual cubic axes of the undistorted crystal, they are (111) layers. The pairs that N bridges at over 140° are U–N–U at 4.89 Å (180°), all opposed. The moments within atomic spheres, whose radii are about 0.4 of each atom's shortest bond and so grow with it, are U ±1.50 μB.", "This is the lowest state found from seven collinear starts. On the structure relaxed from parallel spins, rougher runs with fewer k-points give the states these energies in meV per U, by the share of U–U pairs that are opposed: parallel, 0; this order (half at 3.44 Å and all at 4.87 Å), +18.0; 1/3 at 3.44 Å and 1/3 at 4.87 Å, +37; 1/4 at 3.44 Å and half at 4.87 Å, +48. With each relaxed and with the full k-points, this state lies 8.4 meV per U below parallel spins. The list leaves out further states, from +80 up.", "This order ends lower than in the list, after a relaxation that strains the crystal by up to 3.9%.", "Band gap (r²SCAN+rVV10): none, so it is a metal. The density of states at the Fermi level, averaged over about 0.1 eV, is 0.63 per eV per atom. DFT can miss strong correlation in the 5f bands of uranium, so the real states at the Fermi level may be quite different.", "In r²SCAN+rVV10 it is a metal with spin–orbit coupling and without it. The coupling raises the density of states at the Fermi level by 0.15 per eV per atom, to 0.78.", "Spin moments in μB with the coupling (and without it, on the same k-mesh), given without their signs, and started from the ground state's own along c: U 1.35 (1.50). Orbital moments aren't counted.", "In r²SCAN+rVV10 the coupling lowers the formation energy by 0.045 eV per atom, to −1.596."], "on_the_method": {"caveats": ["An order of the 5f electrons can distort a crystal far more here than it really does: in our tests in r²SCAN it strained a cubic one by 3.5%, where at most 0.07% has been measured.", "In our tests against measurement, r²SCAN bound U₂N₃ too strongly, by 0.12 to 0.15 eV per atom, though it had UN right."]}}, "run_times": {"this_calculation": ["r²SCAN+rVV10 single point, 9 runs: from 2 s (2 atoms, 12×12×12 k-mesh, light settings) to 30 s (8 atoms, 432 k-points, spin-polarised, light settings) on 4 vCPUs (AMD EPYC), summing to 2.0 min.", "r²SCAN+rVV10 relaxation, 2 runs (2 atoms, spin-polarised): 23 s (15×15×15 k-mesh, 6 steps) and 26 s (19×19×19 k-mesh, 4 steps) on 4 vCPUs (AMD EPYC).", "r²SCAN+rVV10 relaxation, 4 runs (spin-polarised): from 31 s (8 atoms, 400 k-points, 6 steps) to 88 s (4 atoms, 864 k-points, 6 steps) on 16 vCPUs (AMD EPYC), summing to 3.2 min.", "r²SCAN+rVV10 single point with band energies (4 atoms, 4,000 k-points, bands at 396 k-points, spin-polarised): 15 s on 16 vCPUs (AMD EPYC).", "r²SCAN+rVV10 single point with density of states (4 atoms, 2,916 k-points, spin-polarised): 15 s on 16 vCPUs (AMD EPYC).", "r²SCAN+rVV10+SOC single point with density of states (4 atoms, 2,916 k-points): 75 s on 16 vCPUs (AMD EPYC).", "Together these used 91 vCPU-minutes."]}}